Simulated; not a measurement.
{"subject": "Diffusion of one Na adatom on bare MgO(100)", "series": ["Adatoms on bare MgO(100), in which the adatom changes", "Na adatoms on bare faces of compounds and semiconductors, in which the substrate changes"], "substrate": "The cell has Mg₄₈O₄₈ and one adatom, in 11.87 × 11.87 Å at 90°, and is 19.7 Å high. The slab was cut from the bulk crystal, with 3 planes, of which the lowest is held. Its back is bare. Its lattice constants are r²SCAN+rVV10's. The clean slab was relaxed in each semilocal method, also from one random shake, which found nothing lower by over 0.02 eV.", "method": {"r²SCAN+rVV10": "Plane-wave PAW in the DFT code, with a cutoff of 570 eV (the middle of a smooth one), 2 × 2 k-points shifted off Γ, Gaussian smearing of 0.01 eV extrapolated to zero, and a dipole correction. Spin is collinear, with a free moment. Each site and saddle is converged to 0.03 eV/Å on DFT's own forces, and each saddle's DFT curvature along its path is negative or nearly zero, unless a doubt says otherwise. Forces had an SCF tolerance of 1e-6 eV an atom, which is looser than the default. Each energy had the default, and the program's search for lower electronic states.", "rev-vdW-DF2": "Converged in the same way in the same cell, with a cutoff of 510 eV. Its points began at r²SCAN+rVV10's, and it had no search of its own for other sites or paths.", "PBEsol": "Converged in the same way in the same cell, with a cutoff of 510 eV. Its points began at r²SCAN+rVV10's, and it had no search of its own for other sites or paths.", "HSE06+D3(BJ)": "Single points on r²SCAN+rVV10's structures, at 510 eV, with the search for lower electronic states. D3 has its published weights, under which its coefficients can jump along a path, so the barriers are HSE06's without it. Only each route's highest saddle was repeated.", "search": "The learned potential PET-MAD-S v1.6.0 and then PET-OMAD-S v1.0.0, corrected to this case's 44 r²SCAN+rVV10 points, proposed the structures. From 6 unlike places it found 3 sites and traced 3 paths between sites. Exchange with the surface's atoms isn't covered. Every energy here is DFT's, but which sites a saddle joins, and the stability of each point in other directions, rest on that corrected potential. Routes that stop at a minimum beneath the surface weren't sought.", "left_out": "The energies have no zero-point or thermal part, and no spin–orbit coupling. The cell is neutral, and the surface has no defects but those named."}, "known_errors": ["Against 87 measured barriers on flat faces, mostly of metals, r²SCAN+rVV10's median error is 26% (0.08 eV), more often too high than too low, which misses our mark of 20%. Between cases that share an adatom or a substrate and differ by over 0.1 eV, it has the right order in 169 of 186 pairs, with a mean error of 47% of the mean difference. The measurements have errors too, and those of different laboratories sometimes differ severalfold. Only 9 of them aren't on metals (Ge(001), Si(001), TiO2(110), graphene), and there the median error is 31% (0.09 eV), or 26% in PBEsol.", "Against 26 measured adsorption energies of metal atoms, nearly all on metals, r²SCAN+rVV10's median error is 26% (0.53 eV; always guessing the measured median gives 15%), and it binds too strongly in 21. That misses our mark of 10%.", "A harder search from other starts, begun on another potential, was made for 19 random cases of this sort (4 slower ones, on the less symmetric faces above all, had not ended, and may do worse). It changed 1 of 18 barriers by over 0.03 eV (+0.12 eV), and 3 more had a value in only one of the searches. Rearranged structures are only met by chance, and it met one over 0.1 eV below the usual search's lowest in 4 of those cases. In one its lowest site was 0.1 eV (3%) lower.", "Thicker or wider slabs of this sort weren't tried with an adatom."], "meanings": "An adsorption energy is from the clean slab and the free atom, and is negative where the atom binds. A barrier for hopping is the highest saddle on the lowest route that was found from the adatom's lowest site to a copy of it, less that site's energy. A structure counts as rearranged, and not as a site, if an atom of the slab has left its place, or if the adatom lies over 2 Å below where it would touch the slab from above (by covalent radii).", "energies_eV": {"barrier for hopping, in the easiest direction": {"r²SCAN+rVV10": 0.151, "rev-vdW-DF2": 0.117, "PBEsol": 0.139, "HSE06": 0.121}, "adsorption energy": {"r²SCAN+rVV10": -0.418, "rev-vdW-DF2": -0.358, "PBEsol": -0.348, "HSE06+D3(BJ)": -0.51}}, "agreement_between_methods": ["The barrier for hopping spans 0.034 eV among these 4 methods, or 26% of their mean size.", "The adsorption energy spans 0.162 eV among these 4 methods, or 40% of their mean size.", "They agree on the sign of each energy that more than one of them gives."], "rates_per_second": {"about": "At 25, 100, 250 and 400 °C, for crossing one copy of that saddle from the site that its barrier counts from, by transition-state theory with no tunnelling or recrossing. Every method takes r²SCAN+rVV10's prefactors, which treat the adatom alone, on a held slab, as a quantum harmonic oscillator. The prefactors haven't been checked against measurements, and an error of 0.1 eV in a barrier changes a rate 49-fold at 25 °C and 5.6-fold at 400 °C.", "hopping, in the easiest direction": {"prefactor": "5.4e12, 5.3e12, 5.3e12, 5.3e12 (from vibrations of 2.1, 2.1 and 3.9 THz at the site, and 1.6 and 1.9 THz across the saddle)", "note": "The barrier is under 3 kT from 250 °C in rev-vdW-DF2 and HSE06, and from 400 °C in r²SCAN+rVV10 and PBEsol. The motion is then no longer by separate hops, and the rate is only a scale.", "r²SCAN+rVV10": "1.5e10, 4.9e10, 1.9e11, 3.9e11", "rev-vdW-DF2": "5.7e10, 1.4e11, 4.0e11, 7.0e11", "PBEsol": "2.4e10, 7.1e10, 2.4e11, 4.8e11", "HSE06": "4.8e10, 1.2e11, 3.6e11, 6.6e11", "fastest_over_slowest": "3.8, 2.9, 2.1, 1.8"}}, "routes_in_r²SCAN+rVV10": {"barrier for hopping, in the easiest direction": "Routes of this height span the whole plane. On the corrected potential one of them has 1 move, of 3.0 Å, and advances by (0.0, 3.0) Å."}, "sites_and_saddles_in_r²SCAN+rVV10": {"lowest site": {"nearest_neighbours_A": "1 O at 2.45, 2 Mg at 3.35, 2 Mg at 3.36", "height_over_the_clean_slab's_outermost_atom_A": 2.56, "most_displaced_atom_of_the_slab": "O, by 0.11 Å", "adatom's_Bader_charge_e": 0.22, "adatom's_Hirshfeld_moment_muB": 0.63, "cell's_moment_muB": 1.0, "highest_filled_and_lowest_empty_level_at_the_sampled_k_points_from_the_vacuum_eV": {"r²SCAN+rVV10": [-2.97, -2.08], "HSE06+D3(BJ)": [-3.01, -1.9]}, "atoms_around_the_adatom_A": "Na 0.00 0.00 0.00; O 0.01 0.00 -2.45; Mg -1.50 -1.50 -2.60; Mg -1.50 1.50 -2.60; Mg 1.51 -1.50 -2.60; Mg 1.51 1.50 -2.60; O -2.96 0.00 -2.56; O 0.01 -2.97 -2.56; O 0.01 2.97 -2.56; O 2.97 0.00 -2.56"}, "saddle of the hop": {"energy_over_the_lowest_site_eV": 0.151, "nearest_neighbours_A": "2 O at 3.25, 2 Mg at 3.34", "height_over_the_clean_slab's_outermost_atom_A": 2.93, "most_displaced_atom_of_the_slab": "O, by 0.03 Å", "adatom's_Bader_charge_e": 0.19, "adatom's_Hirshfeld_moment_muB": 0.68, "cell's_moment_muB": 1.0, "highest_filled_and_lowest_empty_level_at_the_sampled_k_points_from_the_vacuum_eV": {"r²SCAN+rVV10": [-3.04, -2.05], "HSE06+D3(BJ)": [-3.1, -1.89]}, "adatom's_rough_share_of_the_motion_along_the_path": 0.99, "atoms_around_the_adatom_A": "Na 0.00 0.00 0.00; O 1.47 0.00 -2.90; O -1.47 0.00 -2.90; Mg 0.00 -1.50 -2.99; Mg 0.00 1.50 -2.99; O 1.48 -2.97 -2.94; O -1.48 -2.97 -2.94; O 1.48 2.97 -2.94; O -1.48 2.97 -2.94; Mg 2.97 -1.49 -2.96; Mg 2.97 1.49 -2.96; Mg -2.97 -1.49 -2.96; Mg -2.97 1.49 -2.96"}}, "clean_surface": {"band_edges_on_a_Γ_centred_2x2_mesh_from_the_vacuum_eV": {"r²SCAN+rVV10": [-5.46, -1.36], "HSE06+D3(BJ)": [-6.11, -1.22]}, "the_same_at_the_k_points_of_the_adatom's_runs,_which_can_miss_the_edges": {"r²SCAN+rVV10": [-5.54, -1.15], "HSE06+D3(BJ)": [-6.19, -1.01]}}, "free_atom": {"moment_muB": {"r²SCAN+rVV10": 1.0, "rev-vdW-DF2": 1.0, "PBEsol": 1.0, "HSE06+D3(BJ)": 1.0}}, "run_times": ["r²SCAN+rVV10 relaxation of a clean slab (96 atoms): 101 s on 16 vCPUs (AMD EPYC).", "search for sites and paths on the learned potential PET-MAD-S v1.6.0 (97 atoms): 56 s on 8 vCPUs (Intel Xeon).", "r²SCAN+rVV10 single points that steer the search in the DFT code, 5 runs (97 atoms): 13 to 14 s each on one H100.", "search for sites and paths on the learned potential PET-OMAD-S v1.0.0, corrected to the DFT points so far, 5 runs (97 atoms): 177 to 208 s each on 8 vCPUs (AMD EPYC, Intel Xeon).", "r²SCAN+rVV10 points that settle a minimum, and its search for lower states, in the DFT code, 3 runs (97 atoms): 35 to 50 s each on one H100.", "r²SCAN+rVV10 points that settle a saddle, and its search for lower states, in the DFT code, 2 runs (97 atoms): 145 to 175 s each on one H100.", "r²SCAN+rVV10 single point of a clean slab, with the search for lower states, in the DFT code (96 atoms): 78 s on 16 vCPUs (AMD EPYC).", "r²SCAN+rVV10 states of a free atom in the DFT code (1 atoms): 80 s on 8 vCPUs (Intel Xeon).", "r²SCAN+rVV10 single point of a clean slab, for its band edges, in the DFT code (96 atoms): 11 s on one H200.", "r²SCAN+rVV10 single points for the adatom's vibrations in the DFT code, 2 runs (97 atoms): 34 to 36 s each on one H100.", "rev-vdW-DF2 relaxation of a clean slab, 2 runs (96 atoms): 23 to 86 s each on 16 vCPUs (AMD EPYC).", "rev-vdW-DF2 single point of a clean slab, with the search for lower states, in the DFT code (96 atoms): 56 s on 16 vCPUs (AMD EPYC).", "rev-vdW-DF2 states of a free atom in the DFT code (1 atoms): 24 s on 8 vCPUs (AMD EPYC).", "rev-vdW-DF2 points that settle a minimum, and its search for lower states, in the DFT code (97 atoms): 21 s on one H100.", "rev-vdW-DF2 points that settle a saddle, and its search for lower states, in the DFT code (97 atoms): 42 s on one H100.", "PBEsol relaxation of a clean slab, 2 runs (96 atoms): 11 to 59 s each on 16 vCPUs (AMD EPYC).", "PBEsol single point of a clean slab, with the search for lower states, in the DFT code (96 atoms): 64 s on 16 vCPUs (AMD EPYC).", "PBEsol states of a free atom in the DFT code (1 atoms): 26 s on 8 vCPUs (Intel Xeon).", "PBEsol points that settle a minimum, and its search for lower states, in the DFT code (97 atoms): 29 s on one H100.", "PBEsol points that settle a saddle, and its search for lower states, in the DFT code (97 atoms): 119 s on one H100.", "HSE06+D3(BJ) single point of a clean slab, with the search for lower states, in the DFT code (96 atoms): 37 s on one H200.", "HSE06+D3(BJ) states of a free atom in the DFT code (1 atoms): 64 s on 8 vCPUs (Intel Xeon).", "HSE06+D3(BJ) single point of a clean slab, for its band edges, in the DFT code (96 atoms): 11 s on one H200.", "HSE06+D3(BJ) single points, with the search for lower states, in the DFT code (97 atoms): 65 s on one H100."]}